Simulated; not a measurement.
{"formula": "Ba3Te2O9", "space_group": "P6_3/mmc", "property": "point defect", "of": {"defect": "Sb on Te's site"}, "method": {"name": "DD-RSH-CAM supercell at one k-point, with the atoms held where r²SCAN left them after a search in PBEsol, and corrected for its size", "program": "VASP 6.6.1, with our DFT code for the band gap and the permittivities, and pydefect 0.10.1 for the correction", "known_error": "Four deep acceptors' levels were 0.4 to 1.2 eV deeper than measured."}, "notes": ["Charges from +1 to −1 were calculated, in a supercell of 84 atoms whose images lie 10.2 Å apart. There, at one mean-value k-point, away from Γ, VASP relaxed eight defect structures with PBEsol, and then, with r²SCAN, the best at each charge that the defect held. A relaxation stops, often at its first step in the second functional, once it is predicted to gain under 4 meV more in the first or 8 meV in the second, and that gain is counted. One that runs out of steps may have up to 50 meV left. The size correction (after Kumagai and Oba) uses a static permittivity of 15.2 to 17.3 by axis.", "VASP then ran DD-RSH-CAM on four of the defect's structures and on the perfect cell, with the atoms held. Those are the states that were stable in r²SCAN or might become so, and the hybrid hasn't tested any other charge. The valence-band top is the perfect cell's highest level, moved by r²SCAN's step from its k-point to the true top, and the gap of 6.3 eV is DD-RSH-CAM's by our DFT code. These values leave out spin–orbit coupling, which hardly changes the ground state's gap. DD-RSH-CAM's share of exact exchange falls from 100% at short range to 28% at long range, which is the inverse of the crystal's electronic permittivity, and is half way between at 0.3 Å.", "This Sb has no valence electron left to give once the defect's charge is −1, so at +1 the further holes are on the host's atoms, some of which may have formed a new bond. Only the nearest neighbours are listed, so longer bonds may be left out.", "The remaining notes are on the crystal's structure and ground state.", "The gap in r²SCAN is typically 20 to 30% too narrow, by our tests."], "caution": "Some of these results are doubtful; see the notes after them.", "values": {"host_band_gap_eV": 6.31, "stable_charges": [1, 0, -1], "further_charges_may_be_stable": true, "transition_levels": [{"charges": "+1/0", "above_valence_band_eV": 1.46, "below_conduction_band_eV": 4.86}, {"charges": "0/-1", "above_valence_band_eV": 2.42, "below_conduction_band_eV": 3.89}]}, "structure": {"cell": {"a": 5.88, "c": 14.359}, "sites": [["Ba", "2c", "1/3", "2/3", 0.25], ["Ba", "4f", "1/3", "2/3", 0.5608], ["Te", "4e", 0, 0, 0.1495], ["O", "6h", 0.8572, 0.7144, 0.25], ["O", "12k", 0.1634, 0.3268, 0.0911]], "relaxed_in": "r²SCAN", "starting_structure": "a measured one from the Crystallography Open Database"}, "ground_state": {"method": "r²SCAN", "program": "our DFT code", "energy_above_hull_meV_per_atom": 0, "magnetic_order": "none"}, "notes_on_the_results": {"notes": ["As the Fermi level rises through the gap, the defect's charge goes from +1 to 0, then −1. (+1/0) lies 1.46 eV above the valence-band top and 4.86 eV below the conduction-band bottom. (0/−1) lies 2.42 eV above the valence-band top and 3.89 eV below the conduction-band bottom.", "Counting from the valence-band top, the study from r²SCAN's energies, in HSE06's gap of 4.5 eV, has (0/−1) at 1.32 eV. That puts (0/−1) 3.18 eV below HSE06's conduction-band bottom. That study's energy at a charge of 0 isn't plain r²SCAN's, whose self-interaction tends to spread a carrier. The trapped hole's energy is taken from its orbital, as calculated in the same structure without that carrier.", "At a charge of −1, it has 6 O at 1.91 to 2.12 Å, where Te had 6 O at 1.86 to 2.05 Å. At a charge of 0, with one unpaired electron and 87% of the atoms' spin on one O, it has 6 O at 1.90 to 2.08 Å, where Te had 6 O at 1.86 to 2.05 Å. At a charge of +1, it has 6 O at 1.87 to 2.06 Å, where Te had 6 O at 1.86 to 2.05 Å, and lies 0.3 Å off the site, and 2 O atoms have moved 0.7 to 0.8 Å off their sites.", "At a charge of 0, DD-RSH-CAM leaves a force of 1.3 eV/Å, net of any in the perfect cell, on an atom, so that state might gain up to some tenths of an eV by relaxing. With self-interaction taken out, the study in r²SCAN traps a hole 1.32 eV from the valence-band top, at a charge of 0. Methods can differ by half an eV or more on such a carrier, even on one structure.", "No starting structure put a second hole into the first one's distortion, so a state with two may lie lower than any here, which would deepen its level or add one.", "In the study in r²SCAN, the last hole at a charge of +1 is bound hardly more deeply, if at all, than one that traps itself in the perfect crystal, which gains 0.62 eV with its self-interaction avoided. So it may belong or pass to the host, and that charge may not be stable. In our tests on nine oxides of Zn, Cd or main-group metals, DD-RSH-CAM's gap was always wider than the measured one, by 0.7 eV on average. So this gap may be too wide, and levels may lie nearer one edge or both than is given."]}, "run_times": {"this_property": ["Our DFT code, r²SCAN DFPT permittivity and Born charges with their ground state (28 atoms, 32 k-points, further k-points of its own for the field's response): 25 s on 16 vCPUs (AMD EPYC).", "Our DFT code, RPA@r²SCAN dielectric matrix at one q-point with its ground state (28 atoms, 4 k-points, 1,793 empty bands, 150 eV screening cutoff): 84 s on 16 vCPUs (AMD EPYC).", "Our DFT code, DD-RSH-CAM single point (28 atoms, 32 k-points): 99 s on 16 vCPUs (AMD EPYC).", "Our DFT code, DD-RSH-CAM's screened stand-in single point with band energies (28 atoms, 32 k-points, bands at 1 k-point): 2.0 min on 16 vCPUs (AMD EPYC).", "Our DFT code, HSE06 single point with band energies (28 atoms, 32 k-points, bands at 1 k-point): 1.8 min on 16 vCPUs (AMD EPYC).", "Our DFT code, r²SCAN single point with band energies (28 atoms, 50 k-points, bands at 4 k-points): 19 s on 4 vCPUs (AMD EPYC).", "Our DFT code, r²SCAN DFPT Γ-point phonons, permittivity and Born charges with their ground state (28 atoms, 32 k-points, further k-points of its own for the field's response): 91 s on 16 vCPUs (AMD EPYC).", "pydefect, finite-size charge corrections, 17 runs: 2 to 4 s each on 4 vCPUs, summing to 37 s.", "Its runs, timed or not, include those on the perfect crystal, and the semilocal search for the defect's structures."]}}